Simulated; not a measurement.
{"title": "A matched pair for the selective deposition of HfO₂: Hf(NO₃)₄, with no inhibitor, on Si₃N₄ and on SiO₂", "precursor": "Hf(NO₃)₄ [tetrakis(nitrato)hafnium]", "series": ["Selective deposition: Hf(NO₃)₄ [tetrakis(nitrato)hafnium], with no inhibitor, on two surfaces. The first is each member in turn, and the second is amorphous SiO₂ with 4.1 OH per nm²", "Selective deposition: each precursor, with no inhibitor, on two surfaces. The first is amorphous Si₃N₄ with 4.3 NH₂ and 4.3 NH per nm², and the second is amorphous SiO₂ with 4.1 OH per nm²"], "method": "Plane-wave PAW DFT, on periodic slabs. Learned potentials quenched any glass and proposed the poses and paths, and r²SCAN+rVV10 refined the lowest, so it gives the structures, bond lengths and charges. The other functionals' energies are single points on those structures, with hybrids only where the slab has a gap. A lower pose or path may exist, and only a few sorts of first reaction were searched.", "known_errors": "Such calculations failed our test of whether they predict a measured selectivity. A kinetic rule, which we fixed beforehand, turned their energies into a call of growth on one surface, on the other, or with no selectivity. It was right for 22 of 50 published cases (44%), where always saying “no selectivity” is right for 25. Of the 25 selective cases it got 6 and had 3 backwards, and it called 9 of the other 25 selective. Where all the functionals agreed it was right for 19 of 38. On 24 further cases it got 11, as does that same guess. This tests the slabs, the energies and that rule together, and says nothing of any one energy's accuracy. The simpler comparisons of rates that are given here weren't tested themselves, and neither they nor the methods' agreement should be read as a forecast of whether or where a film grows. Each surface is one small, ideal patch, which is taken to stay as it is. A rate is that of the most reactive site that was found, however scarce, so a face with few such sites can seem as reactive as one with many. Steps, grain boundaries, dirt, later reactions, the precursor's decomposition in the gas and the growth of nuclei are left out, so a ratio of first steps' rates isn't a film's selectivity. This method's transition states missed our check against measurements: r²SCAN+rVV10 put 18 of 19, mostly of small molecules on silicon and metals, lower against the gas than experiments do, and was off by 0.38 eV on average (76% of their mean size, or 3.7 decades in a rate at 250 °C), and rev-vdW-DF2 by 0.30 eV (59%). A second check judged r²SCAN+rVV10's mean errors by pass marks that we fixed beforehand. Its measurements are mostly of small molecules, and its desorptions mostly of weakly bound ones, near 200 K. The 55 free-energy barriers to desorption from metals were 22% off, mostly too high, which passes, but is no better than guessing one value for all (rev-vdW-DF2 was 30% off, mostly too low, and misses). Without Au and Ag r²SCAN+rVV10's error is 32%, which would miss. The 31 on bare oxides and graphite were 18% off, which passes (rev-vdW-DF2 was 29% off, and misses). The 20 prefactors of desorption were 1.5 decades off, mostly too high, which only just passes, but is no better than guessing one value for all. The 16 free-energy barriers to a first reaction on metals were 26% off, mostly too low, which misses (rev-vdW-DF2 was 26% off, mostly too low, and misses). The 14 free-energy barriers to a layer's decomposition on metals were 51% off, mostly too high, which misses, and is no better than guessing one value for all (rev-vdW-DF2 was 50% off, and misses). The worst was four times too high, in a perfect layer that left its fragments no free site, and 3 more layers gave no value. The 10 chances that a precursor reacts at a collision were 4.2 decades off, too high in 8, which misses, and is no better than guessing one value for all (rev-vdW-DF2 was 4.0 decades off, too high in 8, and misses). About half of those references are our estimates from the dose that saturates a face, whereas the calculation is for its best site. The 12 chances that H₂ or CH₄ reacts at a collision with a metal were 1.6 decades off, too high in 12, which passes (rev-vdW-DF2 was 1.0 decades off, too high in 10, and passes). The 43 full layers' densities were 27% off, which misses. On metals the outcome was right for 42 of 43 molecules that react on heating, and 18 of 27 that leave whole, which misses. Another 5 of its slowest cases hadn't ended. No rate was checked for a precursor of Mo, Ru or Hf, on a native oxide, or for any precursor on a layer. The Si₃N₄ slab isn't in its lowest form. The values here count from the slab as it was prepared, unless they say otherwise. The SiO₂ slab isn't in its lowest form. The values here count from the slab as it was prepared, unless they say otherwise.", "definitions": "Energies are electronic ones, in eV, with no zero-point term. A binding energy, a top and a reaction energy count from the surface and the molecule apart, and are negative where they lie lower. A reaction's top is its highest saddle, or what stands in for one, and its products may lie higher still. Its barrier is that top above the whole molecule's bound state, as it's given. No barrier was searched between that state and the gas or a path's start, so the desorption barrier is taken as the binding's size. A reaction's values are those of the site where its path was followed, and its product may lie lower at another. A table of the fastest reaction's rates takes each method's own fastest at each temperature. A star marks what is bound to the surface, and ·H a molecule or ligand that has taken up a hydrogen.", "rates": {"about": "Rates are by transition-state theory, from each named method's energies on r²SCAN+rVV10's structures, with a value for each temperature. The spread is the range of the methods' logarithms. rev-vdW-DF2 and optB88-vdW are close kin, so their agreement shows little. Gases are ideal, with their translation, rigid rotation, symmetry number and spin. Calculated vibrations are r²SCAN+rVV10's harmonic ones, of the whole molecule and of the surface's light atoms that it engages. A small imaginary one counts as real, and any under 50 cm⁻¹ is raised to that. Every site is taken to cover 0.2 nm², to match the calculated one, to ignore its neighbours and to trap each molecule that strikes it while it's empty. Desorption follows from that by detailed balance. “At once” marks a constant over kT/h, about 10¹³ s⁻¹, where this theory fails and no spread is given. A reaction's rate is how fast an unreacted site is converted for good, if that were its only reaction. A product can fall back until its by-product leaves, or until a further step uses it up, which is assumed to take a second. Only the time that a site spends unreacted is counted, so a rate can exceed that step's. The rate includes the wait for a molecule, so it can't exceed the collisions, and methods that all reach that limit may still differ on the barrier. Tunnelling, other conformers and a weakly bound molecule's free gliding are left out, so the spread isn't the whole error. These are single steps on an ideal face, and not rates of growth.", "celsius": [150, 250, 350], "pressures_Pa": {"precursor": 10}}, "surfaces": {"Si₃N₄": {"is": "amorphous Si₃N₄ with 4.3 NH₂ and 4.3 NH per nm²", "note": "This is one patch of 1.2 nm² of one glass, whose sites differ from each other and from other patches'. Its top has tetrahedra that share an edge, which may be unusually reactive.", "slab's_band_edges_from_the_vacuum_eV": {"r²SCAN+rVV10": {"highest_filled": -4.53, "lowest_empty": -0.76}, "HSE06-D3(BJ)": {"highest_filled": -5.15, "lowest_empty": -0.75}}}, "SiO₂": {"is": "amorphous SiO₂ with 4.1 OH per nm²", "note": "This is one patch of 1.5 nm² of one glass, whose sites differ from each other and from other patches'. It has strained small rings, and hollows about 5 Å deep.", "slab's_band_edges_from_the_vacuum_eV": {"r²SCAN+rVV10": {"highest_filled": -8.15, "lowest_empty": -1.93}, "HSE06-D3(BJ)": {"highest_filled": -9.09, "lowest_empty": -1.75}}}}, "precursor_on_the_clean_surfaces": {"Si₃N₄": {"cell": "1.16 nm², 105 atoms before the gas, 1×1 k-points and 540 eV", "whole_molecule": {"held_by": "1 bond between its Hf and the face's N and 4 hydrogen bonds between its O and the face's H", "shortest_distances_Å": {"its Hf to the face's N": 2.28, "its O to the face's H": 2.08}, "its_most_stretched_bond": "Hf–O, by 6%", "bader_charge_of_the_bound_molecule_e": -0.22, "binding_energy_eV": {"r²SCAN+rVV10": -1.89, "rev-vdW-DF2": -1.59, "optB88-vdW": -1.9, "HSE06-D3(BJ)": -1.85, "ωB97M-V": -1.97, "spread": "0.38 eV (20%)"}, "vibrations": "calculated", "desorption": {"log10_prefactor_per_second_at_250_C": 19.7, "log10_rate_constant_per_second": {"r²SCAN+rVV10": [-1.4, 2.7, 5.4], "rev-vdW-DF2": [2.2, 5.5, 7.8], "optB88-vdW": [2.6, 5.3], "HSE06-D3(BJ)": [-1.0, 3.0, 5.7], "ωB97M-V": [-2.4, 1.9, 4.7]}}}, "fastest_reaction_by_r²SCAN+rVV10_at_250_C": {"equation": "N–H* + Hf(NO₃)₄ → N–Hf(NO₃)₃* + HNO₃", "doubts": ["Some of these results are doubtful; see the notes after them."], "sort": "exchange of its NO₃ with the face's N–H", "lengths_at_its_top_Å": {"N–H, parting": 1.46, "H–O, forming": 1.1, "Hf–N, forming": 2.18}, "barrier_eV": {"rev-vdW-DF2": 1.03, "optB88-vdW": 1.08, "HSE06-D3(BJ)": 1.06, "ωB97M-V": 1.18}, "top_eV": {"rev-vdW-DF2": -0.56, "optB88-vdW": -0.82, "HSE06-D3(BJ)": -0.79, "ωB97M-V": -0.79}, "reaction_energy_with_the_by_product_in_the_gas_eV": {"r²SCAN+rVV10": -0.31, "rev-vdW-DF2": -0.24, "optB88-vdW": -0.39, "HSE06-D3(BJ)": -0.47, "ωB97M-V": -0.38, "spread": "0.23 eV (74%)"}, "desorption_barrier_of_the_by_product_eV": {"r²SCAN+rVV10": 0.54, "rev-vdW-DF2": 0.4, "optB88-vdW": 0.52, "HSE06-D3(BJ)": 0.42, "ωB97M-V": 0.53, "spread": "0.14 eV (26%)"}, "vibrations": "calculated", "log10_prefactor_per_second_at_250_C": 12.2, "notes_on_the_results": {"doubts": ["On its path the molecule comes near its periodic image, so the values include that contact."]}}, "log10_rate_of_the_fastest_reaction_per_site_per_second": {"r²SCAN+rVV10": [-0.8, 2.0], "rev-vdW-DF2": [0.6, 1.3, 0.6], "optB88-vdW": [-0.2, 2.6], "HSE06-D3(BJ)": [0.2, 2.5, 2.4], "ωB97M-V": [-1.3, 1.4]}}, "SiO₂": {"cell": "1.45 nm², 101 atoms before the gas, 1×1 k-points and 540 eV", "whole_molecule": {"held_by": "1 bond between its Hf and the face's O and 2 hydrogen bonds between its O and the face's H", "shortest_distances_Å": {"its O to the face's H": 1.88}, "its_most_stretched_bond": "Hf–O, by 8%", "bader_charge_of_the_bound_molecule_e": -0.08, "binding_energy_eV": {"r²SCAN+rVV10": -1.58, "rev-vdW-DF2": -1.32, "optB88-vdW": -1.7, "HSE06-D3(BJ)": -1.44, "ωB97M-V": -1.6, "spread": "0.38 eV (24%)"}, "vibrations": "calculated", "desorption": {"log10_prefactor_per_second_at_250_C": 20.7, "log10_rate_constant_per_second": {"r²SCAN+rVV10": [3.1, 6.4, 8.7], "rev-vdW-DF2": [6.2, 9.0, 10.8], "optB88-vdW": [1.6, 5.3, 7.7], "HSE06-D3(BJ)": [4.7, 7.8, 9.8], "ωB97M-V": [2.8, 6.3, 8.6], "spread": [4.6, 3.7, 3.1]}}}, "fastest_reaction_by_r²SCAN+rVV10_at_250_C": {"equation": "O–H* + Hf(NO₃)₄ → O–Hf(NO₃)₃* + HNO₃", "sort": "exchange of its NO₃ with the face's O–H", "lengths_at_its_top_Å": {"O–H, parting": 0.97, "H–O, forming": 2.13}, "barrier_eV": {"r²SCAN+rVV10": 1.09, "rev-vdW-DF2": 1.07, "optB88-vdW": 1.18, "HSE06-D3(BJ)": 1.09, "ωB97M-V": 1.05, "spread": "0.13 eV (12%)"}, "top_eV": {"r²SCAN+rVV10": -0.49, "rev-vdW-DF2": -0.25, "optB88-vdW": -0.52, "HSE06-D3(BJ)": -0.35, "ωB97M-V": -0.55, "spread": "0.30 eV (61%)"}, "reaction_energy_with_the_by_product_in_the_gas_eV": {"r²SCAN+rVV10": -0.33, "rev-vdW-DF2": -0.19, "optB88-vdW": -0.35, "HSE06-D3(BJ)": -0.32, "ωB97M-V": -0.33, "spread": "0.16 eV (48%)"}, "the_same_with_the_product_settled_to_a_lower_form_which_the_rates_do_not_use_eV": {"r²SCAN+rVV10": -0.5, "rev-vdW-DF2": -0.39, "optB88-vdW": -0.57, "HSE06-D3(BJ)": -0.51, "ωB97M-V": -0.5, "spread": "0.18 eV (36%)"}, "desorption_barrier_of_the_by_product_eV": {"r²SCAN+rVV10": 0.69, "rev-vdW-DF2": 0.54, "optB88-vdW": 0.64, "HSE06-D3(BJ)": 0.54, "ωB97M-V": 0.65, "spread": "0.15 eV (22%)"}, "vibrations": "calculated", "log10_prefactor_per_second_at_250_C": 14.6}, "log10_rate_of_the_fastest_reaction_per_site_per_second": {"r²SCAN+rVV10": [1.3, 1.4, 0.9], "rev-vdW-DF2": [-0.6, -0.9, -1.2], "optB88-vdW": [0.1, 1.6, 1.0], "HSE06-D3(BJ)": [0.6, 0.1, -0.3], "ωB97M-V": [1.8, 2.0, 1.3], "spread": [2.4, 2.9, 2.5]}}}, "comparison": {"about": "These are calculated steps on ideal slabs, and no forecast of whether or where a film grows, even where the methods agree. A rule that we built on such steps called 22 of 50 published cases of selective deposition rightly (44%), where always saying “no selectivity” gets 25. What follows comes from the same states as the rates above. The precursor's uptake is how often an empty site gains it for at least a second. Where the bound molecule stays that long, every collision is assumed to count, less any that a calculated saddle before that state turns back. Otherwise it's the collisions times the chance of its likeliest reaction that leaves its central atom there. It has a range where a product can fall back or carry that atom off, or where the whole molecule, if it ignored its neighbours, would fill most sites but leaves within a second, as the further step that uses that state up takes a second or no time. Where r²SCAN+rVV10 has a by-product leave within that second, its calculated exit is the further step, and gives no range.", "log10_of_the_precursor's_uptake_on_Si₃N₄_over_that_on_SiO₂": {"r²SCAN+rVV10": ["0.0 to 1.8", 1.9], "rev-vdW-DF2": ["3.1 to 4.7", 1.7], "optB88-vdW": ["0.0 to 1.5", 1.9], "HSE06-D3(BJ)": [3.4, 3.4, 2.7], "ωB97M-V": ["0.0 to 1.1", 1.4, 1.1]}, "at_250_C": "By r²SCAN+rVV10, on Si₃N₄ the precursor is taken up by reacting (N–H* + Hf(NO₃)₄ → N–Hf(NO₃)₃* + HNO₃), at about 10^3 s⁻¹. On Si₃N₄ that uptake is an empty site's, but most sites hold the whole molecule, and so react at about 10^2 s⁻¹. On SiO₂ the precursor is taken up by reacting (O–H* + Hf(NO₃)₄ → O–Hf(NO₃)₃* + HNO₃), at about 10^1 s⁻¹. Its calculated uptake is at least tenfold faster on Si₃N₄ by all 5 methods. It's over 1 s⁻¹ on both by r²SCAN+rVV10, optB88-vdW, HSE06-D3(BJ) and ωB97M-V."}, "run_times": {"about": "Measured hours of all the calculations that this pair draws on, most of which other records share. A card is a GPU.", "programs": ["dft", "dft", "PET-MAD-S 1.6.0", "simple-dftd3 1.7"], "r²SCAN+rVV10": {"core_hours": 178.71, "card_hours": 0.27}, "rev-vdW-DF2": {"core_hours": 5.74}, "optB88-vdW": {"core_hours": 4.69}, "HSE06-D3(BJ)": {"core_hours": 5.84, "card_hours": 0.04}, "ωB97M-V": {"core_hours": 11.94, "card_hours": 0.14}, "searches, and other runs": {"core_hours": 102.41, "card_hours": 0.13}}}